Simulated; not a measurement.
{"formula": "Ba12Au6Al", "space_group": "Im-3", "property": "electric field gradients and quadrupole couplings", "method": {"name": "r²SCAN", "program": "dft", "known_error": "In our tests on 74 crystals, 83 quadrupole couplings of various elements lay typically 10% from the measured ones, and within 25% four times in five, though small ones can be far off."}, "notes": ["The gradients are for atoms at rest. Vzz is the tensor's principal value of largest size. A coupling is the size of eQVzz/h, for the isotope's tabulated quadrupole moment Q (Stone, IAEA, INDC(NDS)-0833, 2021). The gradients are calculated with harder PAW data than usual, which can change the gradients at elements other than Au by about a tenth.", "Spin–orbit coupling is left out, which can move the gradients at and beside Au. In our tests it moved some heavy elements' by next to nothing, and Bi's in Bi₂Se₃ by over half."], "caution": "Some of these results are doubtful; see the notes after them.", "values": {"sites": {"Ba": {"Vzz_1e21_V_per_m2": -5.55, "asymmetry": 0.95, "isotope": "137Ba", "quadrupole_coupling_size_MHz": 31.7, "highest_NQR_line_MHz": 18.1}, "Al": {"Vzz_1e21_V_per_m2": 0.0}}}, "structure": {"cell": {"a": 11.568}, "sites": [["Ba", "24g", 0, 0.1774, 0.3016], ["Au", "12e", 0.1263, 0, 0.5], ["Al", "2a", 0, 0, 0]], "relaxed_in": "r²SCAN", "starting_structure": "a calculated one from the Alexandria database"}, "ground_state": {"method": "r²SCAN", "program": "dft", "energy_above_hull_meV_per_atom": 54, "magnetic_order": "none", "kind_of_order_is_decided_in_this_method": false}, "notes_on_the_results": {"notes": ["By Löwdin's projections, Au's d orbitals hold 9.71 electrons, and dxy + dx²−y² − (dxz + dyz)/2 − dz² is +0.01, with z along the axis of Vzz. These counts move charge from anions to cations, so they compare only between sites with like neighbours, and to about 0.03 electron. A positive imbalance makes Vzz more positive, but uneven p orbitals, which aren't counted, often outweigh it.", "At Ba, a coarser mesh of k-points may change the gradient by up to a quarter, or by 0.04 × 10²¹ V/m² where it is small.", "Where the asymmetry is near 1, Vzz's sign and axis say little.", "The remaining notes are on the crystal's structure and ground state.", "A rougher run with a net moment of 2 μB held in the primitive cell lay 6.5 meV per atom lower, so a state with moments probably lies lower."]}, "run_times": {"this_property": ["r²SCAN single point with electric field gradients, 2 runs (19 atoms, 800 eV cutoff): 36 s (5×5×5 k-mesh) and 1.8 min (256 k-points) on 16 vCPUs (Intel Xeon).", "r²SCAN single point (19 atoms, 5×5×5 k-mesh): 37 s on 16 vCPUs (Intel Xeon).", "Together these used 48 vCPU-minutes."]}}